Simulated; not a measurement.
{"formula": "BiHfSbO6", "space_group": "P-31c", "property": "refractive index and optical absorption", "method": {"name": "r²SCAN by independent particles, moved to HSE06's gap, without excitons, local fields, phonons or spin–orbit coupling", "program": "dft", "known_error": "In our tests on 54 crystals with direct gaps over 1.2 eV, it missed the refractive index measured below the gap by 3% on average, while Abbe numbers were about a quarter too high, and absorption near the edge was often only half the measured."}, "notes": ["If p, d or f levels of Bi and Sb form a band edge, spin–orbit coupling mixes them, which can brighten a weak or forbidden transition, though not one that parity forbids, and can shrink the spread between polarisations.", "The onsets share the error of HSE06's gap. In our tests on 56 compounds of Tl, Pb or Bi, HSE06 without spin–orbit coupling missed the measured gap by 0.5 eV on average, and was usually too wide.", "The remaining notes are on the crystal's structure and ground state.", "With spin–orbit coupling a gap in r²SCAN is usually too narrow, so it needn't be nearer the real one than the gap without."], "caution": "Some of these results are doubtful; see the notes after them.", "values": {"refractive_index_at_long_wavelengths": 2.11, "electronic_permittivity": 4.46, "refractive_index_at_589_nm": 2.17, "refractive_index_at_589_nm_by_polarisation": {"across c": 2.19, "along c": 2.14}, "birefringence_at_long_wavelengths": 0.054, "birefringence_at_589_nm": 0.052, "abbe_number": 26, "onset_of_direct_absorption_at_1_per_μm_eV": 3.79, "onset_above_band_gap_eV": 0.3, "onset_of_direct_absorption_at_10_per_μm_eV": 4.66, "direct_absorption_at_589_nm_per_μm": 0, "efficiency_of_an_ideal_solar_cell_0.5_μm_thick_by_direct_absorption_percent": 0.7}, "structure": {"cell": {"a": 5.406, "c": 9.839}, "sites": [["Bi", "2b", 0, 0, 0], ["Hf", "2c", "1/3", "2/3", 0.25], ["Sb", "2d", "2/3", "1/3", 0.25], ["O", "12i", 0.0133, 0.3714, 0.6392]], "relaxed_in": "r²SCAN", "starting_structure": "a calculated one from the Alexandria database"}, "ground_state": {"method": "r²SCAN", "program": "dft", "energy_above_hull_meV_per_atom": 78, "magnetic_order": "none"}, "notes_on_the_results": {"notes": ["Every transition is moved up by 0.77 eV, which makes the least direct gap 3.49 eV, as in HSE06. That is also its band gap.", "The transition across r²SCAN's least direct gap, at Γ, is weak: its Kane energy 2|p|²/m is 0.98 eV, as a mean over polarisations (0.00 across c and 2.9 along c). The first transition at that point whose mean Kane energy is 1 eV or more lies 1.96 eV higher.", "Direct absorption that is under 1 per μm, but can still matter in a thick piece, begins at the least direct gap of 3.49 eV.", "Some polarisation reaches 1 per μm at 3.53 eV, and at 4.50 eV all of them do, a spread of 0.98 eV. By axis, it is first reached at 4.50 eV across c and 3.53 eV along c.", "Up to 10 eV, the mean ε₂, smoothed, has peaks of 1.8 at 5.0 eV, 8.6 at 6.2 eV and 6.5 at 7.8 eV.", "Spin–orbit coupling, which is left out, narrows the least direct gap by 0.36 eV, and may move the onsets by as much. A solar cell's efficiency could be far from this one.", "The remaining notes are on the crystal's structure and ground state.", "Without spin–orbit coupling, a wide gap in r²SCAN of an oxide of Bi is typically within about 10% of the measured edge of absorption."]}, "run_times": {"this_property": ["HSE06 single point with band energies (18 atoms, 48 k-points, bands at 2 k-points): 31 s on 16 vCPUs (AMD EPYC).", "r²SCAN single point with independent-particle optics, 2 runs (18 atoms, 75 k-points): 11 s (1 k-point for the optics, 39 empty bands) and 10 min (64 empty bands) on 4 vCPUs (AMD EPYC).", "Together these used 51 vCPU-minutes."]}}